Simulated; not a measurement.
{"material": "amorphous Si₂N₂O", "defect": "N in place of O", "method": "These results are calculated by density functional theory, in the hybrid HSE06 unless a key names another functional. The film is modelled by 6 periodic cells, with no surface, which were chosen from 32 for a low energy, a wide gap and few dangling bonds. First the learned potential PET-MAD-S 1.6 quenched 1 from the melt at about 60 K/ps, with springs to keep hot anions from pairing; learned NEP potentials quenched 5 from the melt at about 4 K/ps and a chosen density, with springs against gas molecules, and the learned PET-MAD-S 1.6 annealed those. r²SCAN then aged each by keeping whichever of over 100 local disturbances lowered it, and r²SCAN+rVV10 relaxed it to zero stress. Plain r²SCAN then relaxed its atoms once more. Each site is a random O atom of a cell. The film only relaxes about the defect, and isn't melted or annealed with it, so an impurity that was there during growth may be bonded otherwise. Our plane-wave PAW DFT code relaxed each charge at fixed volume and spin, first in r²SCAN (500 eV) from distorted starts and from the neighbouring charges' structures, and then in HSE06 (450 eV) from the best of those, at the k-point (¼, ¼, ¼), with Γ too for the band edges. Spin–orbit coupling and zero-point motion are left out. Charged cells have Kumagai and Oba's correction, and vertical levels that of Gake et al., both in our own code, with the film's dielectric constants from perturbation theory in r²SCAN, at Γ in one to three of its cells.", "known_error": "In our tests, mostly on vacancies, H and main-group guests in oxides and nitrides, a site's thermodynamic level in HSE06 moved by 0.05 eV in VASP at the same structures (root mean square), by 0.2 in a cell four times as large, and by 0.2 with 60% more starts, which moved a mean of six sites by 0.1. Most hardly moved, and a few by 1 eV or more. Those starts moved HSE06's vertical levels by 0.4 eV, and formation energies in both HSE06 and r²SCAN by 0.2, apart from two sites in Si₃N₄. Where we compared them, HSE06's gaps of such cells lay from about 1.5 eV under measured ones (SiO₂ and AlN) to about 1 over (Nb₂O₅), so whether a level near an edge is in a real film's gap isn't settled.", "check_against_measurements": "We found no measured level of an identified defect in an amorphous nitride. In HSE06, eleven vertical levels in amorphous oxides were 0.9 eV from measured absorption, photoemission and detrapping energies (root mean square), which misses our bar of 0.6, though an absorption also has the attraction that these leave out. The error in a change was 1.2 eV, against 2.1 for predicting none. HSE06's thermodynamic levels in two silicate glasses failed against redox potentials in melts: under 80% of pairs were in order, and changes were worse than predicting none. A melt compensates each charge and these cells don't, and the errors follow the defect's charge, by about 1 eV for each unit.", "definitions": "A level is the Fermi level at which two relaxed charges are equal in energy, whatever barrier lies between them. A vertical level keeps the atoms of its first charge, and has no attraction between electron and hole. Each method's edges are its own highest filled and lowest empty levels of the same cell with nothing added. They can be tail states, and they and the film's own traps can lie on the miscoordinated atoms that a fast quench leaves. U is the level at which a charge gains an electron less that at which it loses one. It is given only at sites where every carrier is on or beside the defect, so its mean needn't be the difference of the mean levels. A carrier counts as spread if under about half of it lies in a sphere of 15 atoms' volume. So small a cell can't hold a shallow, hydrogen-like state. A state with no unpaired electron is spin-restricted. Each method has its own state of each charge, which is the lowest that it found, except that one with a spread carrier has to be 0.7 eV lower to count, and one with a carrier trapped elsewhere 0.5 eV. Charges that weren't tried can be lower, as the film itself can trap further carriers. A bond is any contact within 0.45 Å of the covalent radii's sum that no third atom bridges at over 80°. Formation energies have the Fermi level at the method's own valence edge, and exchange atoms with N₂ molecules and O₂ molecules. They leave out what the glass itself gained, where undoing the defect shows a gain. An atom's spin or share is that in its Voronoi cell.", "charges_tried": ["+1", "0", "−1"], "site": "4 of 6", "place_angstrom": [4.64, 9.01, 7.33], "bonds_of_the_O_that_was_there_in_r2scan": "Si at 1.59, Si at 1.68 Å", "the_host_cells_atoms_by_number_of_bonds_in_r2scan": {"N": {"2": 1, "3": 42, "4": 1}, "O": {"2": 21, "3": 1}, "Si": {"4": 43, "5": 1}}, "structure_before_relaxing_made_from_the_r2scan_host": {"lattice_angstrom": [[10.914, -0.054, 0.13], [-0.053, 10.966, 0.241], [0.13, 0.241, 10.804]], "positions_angstrom": {"N1": [7.07, 7.89, 7.65], "N2": [8.35, 8.56, 3.06], "N3": [9.15, 5.31, 3.82], "N4": [4.66, 2.95, 1.29], "N5": [0.16, 7.31, 9.92], "N6": [0.18, 7.77, 3.77], "N7": [9.4, 1.36, 2.13], "N8": [4.72, 7.59, 9.45], "N9": [7.15, 4.11, 5.3], "N10": [1.96, 6.48, 0.44], "N11": [10.13, 6.5, 1.86], "N12": [2.48, 6.41, 8.42], "N13": [0.32, 10.53, 9.38], "N14": [7.04, 9.57, 5.29], "N15": [10.69, 0.41, 7.08], "N16": [4.58, 2.88, 9.33], "N17": [0.65, 8.8, 1.21], "N18": [1.11, 5.06, 3.79], "N19": [4.57, 0.67, 7.57], "N20": [6.7, 1.43, 5.86], "N21": [6.26, 9.37, 9.93], "N22": [10.74, 10.15, 3.73], "N23": [9.74, 8.45, 8.15], "N24": [2.72, 9.41, 2.91], "N25": [6.81, 4.29, 10.28], "N26": [9.08, 0.67, 4.9], "N27": [0.22, 2.04, 4.36], "N28": [8.83, 8.58, 10.92], "N29": [4.14, 2.86, 6.56], "N30": [2.09, 1.67, 8.58], "N31": [4.63, 4.91, 4.65], "N32": [6.81, 4.12, 2.55], "N33": [9.22, 5.74, 6.67], "N34": [9.28, 2.9, 6.58], "N35": [4.42, 7.42, 1.33], "N36": [1.86, 0.17, 0.3], "N37": [9.03, 4.03, 0.93], "N38": [4.16, 11.0, 5.42], "N39": [3.83, 0.69, 2.48], "N40": [4.1, 5.25, 10.42], "N41": [7.07, 0.14, 3.15], "N42": [5.15, 9.08, 3.41], "N43": [2.75, 3.19, 3.56], "N44": [4.99, 5.14, 7.8], "O45": [4.12, 9.87, 0.55], "O46": [9.26, 8.27, 5.68], "O47": [2.71, 5.19, 6.16], "O48": [7.08, 1.91, 0.96], "O49": [8.5, 10.62, 9.13], "O50": [2.2, 10.32, 7.25], "O51": [0.53, 4.55, 7.42], "O52": [0.39, 3.21, 2.02], "O53": [0.66, 7.03, 6.59], "O54": [3.16, 6.91, 3.8], "O55": [2.4, 3.08, 10.89], "O56": [7.64, 10.5, 0.95], "O57": [7.62, 6.35, 1.67], "O58": [9.33, 3.99, 8.99], "O59": [6.92, 3.19, 7.84], "O60": [5.27, 2.46, 3.88], "O61": [7.24, 6.82, 5.12], "O62": [8.61, 6.26, 9.69], "O63": [10.91, 2.27, 10.65], "O64": [2.31, 8.95, 9.78], "O65": [3.49, 5.1, 2.18], "Si66": [10.14, 1.57, 5.9], "Si67": [4.92, 8.69, 10.79], "Si68": [10.18, 0.81, 3.57], "Si69": [3.12, 10.66, 1.51], "Si70": [9.83, 4.28, 7.47], "Si71": [10.1, 2.67, 1.21], "Si72": [4.06, 10.4, 3.85], "Si73": [8.49, 4.71, 10.17], "Si74": [4.24, 4.56, 6.29], "Si75": [7.34, 8.14, 6.09], "Si76": [5.95, 3.99, 4.05], "Si77": [0.45, 7.12, 0.78], "Si78": [3.76, 2.05, 8.1], "Si79": [3.02, 5.13, 3.75], "Si80": [7.46, 0.29, 4.84], "Si81": [9.49, 7.61, 9.65], "Si82": [1.08, 3.31, 3.5], "Si83": [1.27, 9.93, 10.63], "Si84": [4.96, 1.43, 6.0], "Si85": [6.85, 9.4, 3.58], "Si86": [3.91, 3.59, 10.72], "Si87": [3.82, 10.33, 7.02], "Si88": [7.53, 2.85, 6.39], "Si89": [4.01, 2.37, 2.79], "Si90": [1.83, 7.37, 9.63], "Si91": [4.12, 6.09, 8.93], "Si92": [8.19, 5.49, 5.26], "Si93": [9.91, 10.19, 8.44], "Si94": [7.82, 0.76, 1.75], "Si95": [9.74, 8.76, 4.12], "Si96": [0.96, 9.08, 2.88], "Si97": [5.79, 8.5, 8.45], "Si98": [8.3, 4.97, 2.28], "Si99": [8.69, 7.56, 1.66], "Si100": [5.88, 3.93, 8.82], "Si101": [3.5, 6.02, 0.91], "Si102": [1.57, 5.78, 7.13], "Si103": [6.31, 3.32, 1.07], "Si104": [1.55, 1.88, 10.25], "Si105": [3.93, 7.98, 2.88], "Si106": [10.0, 7.32, 6.88], "Si107": [7.79, 9.88, 10.4], "Si108": [1.26, 0.34, 7.84], "Si109": [10.73, 6.05, 3.49], "N110": [4.64, 9.01, 7.33]}}, "gap_in_hse06_ev": 4.78, "gap_in_r2scan_ev": 3.81, "levels": [{"charges": "+1/0", "above_valence_edge_in_hse06_ev": 1.35, "below_conduction_edge_in_hse06_ev": 3.43, "above_valence_edge_in_r2scan_ev": 0.48, "notes_on_hse06": ["Here the spin changes on the atoms beside the N, and hardly on the N itself."]}, {"charges": "0/−1", "above_valence_edge_in_hse06_ev": 1.4, "below_conduction_edge_in_hse06_ev": 3.38, "above_valence_edge_in_r2scan_ev": 0.86, "notes_on_hse06": ["Here the spin changes on the atoms beside the N, and hardly on the N itself."]}], "vertical_levels": [{"from_charge": "0", "to_charge": "−1", "above_valence_edge_in_hse06_ev": 2.4, "below_conduction_edge_in_hse06_ev": 2.38}, {"from_charge": "−1", "to_charge": "0", "above_valence_edge_in_hse06_ev": 0.53, "below_conduction_edge_in_hse06_ev": 4.25}], "u_by_charge_in_hse06_ev": {"0": 0.05}, "states_in_hse06": [{"charge": "+1", "unpaired_electrons": 0, "carriers": "on or beside the defect", "lowest_of_the_charges_tried_at_fermi_levels": "below 1.35 eV", "formation_energy_in_hse06_ev": 3.27, "formation_energy_in_r2scan_ev": 3.97, "correction_included_in_hse06_ev": 0.3, "bonds_of_the_added_N": "Si at 1.75, Si at 1.77, Si at 1.79 Å", "new_bonds_between_anions": ["N1–N23 at 1.48 Å"], "other_minima": [{"uncorrected_energy_over_this_in_hse06_ev": 1.27, "unpaired_electrons": 2}], "unpaired_electrons_tried_in_either_method": [0, 2], "starts": {"HSE06": 2, "r²SCAN": 18}, "largest_force_ev_per_angstrom": 0.011, "relaxed_positions_of_atoms_that_moved_over_0.15_angstrom": {"N1": [7.64, 8.33, 7.83], "N3": [9.04, 5.46, 3.86], "N5": [0.11, 7.4, 9.81], "N8": [4.89, 7.6, 9.45], "N13": [0.39, 10.33, 9.26], "N21": [6.35, 9.4, 10.11], "N23": [9.09, 8.33, 8.15], "N30": [2.14, 1.51, 8.56], "O46": [9.47, 8.34, 5.69], "O50": [2.45, 10.11, 7.27], "O53": [0.55, 7.09, 6.82], "O56": [7.81, 10.55, 1.04], "O61": [7.06, 6.94, 5.47], "Si75": [6.81, 8.37, 6.28], "Si81": [9.38, 7.55, 9.74], "Si87": [4.12, 10.15, 6.97], "Si92": [8.05, 5.6, 5.32], "Si93": [9.9, 10.35, 8.47], "Si97": [6.09, 8.53, 8.66], "Si107": [7.88, 9.93, 10.54], "Si108": [1.41, 0.14, 7.76], "N110": [5.31, 8.85, 7.12]}}, {"charge": "0", "unpaired_electrons": 1, "carriers": "on or beside the defect", "lowest_of_the_charges_tried_at_fermi_levels": "above 1.35 eV and below 1.40 eV", "formation_energy_in_hse06_ev": 4.62, "formation_energy_in_r2scan_ev": 4.45, "bonds_of_the_added_N": "Si at 1.74, Si at 1.76, Si at 1.82 Å", "atoms_with_most_spin": [{"atom": "N1", "spin": 0.68, "from_the_added_atom_angstrom": 2.5, "bonds": "Si at 1.71, Si at 1.73 Å"}, {"atom": "N23", "spin": 0.17, "from_the_added_atom_angstrom": 4.7, "bonds": "Si at 1.74, Si at 1.75, Si at 1.80 Å"}], "unpaired_electrons_tried_in_either_method": [1], "starts": {"HSE06": 1, "r²SCAN": 18}, "largest_force_ev_per_angstrom": 0.019, "relaxed_positions_of_atoms_that_moved_over_0.15_angstrom": {"N1": [7.2, 7.75, 7.77], "N3": [9.05, 5.47, 3.86], "N23": [9.57, 8.46, 8.17], "O46": [9.44, 8.33, 5.65], "O50": [2.34, 10.19, 7.25], "O61": [6.97, 6.93, 5.29], "Si75": [6.6, 8.27, 6.23], "Si87": [3.98, 10.2, 6.92], "Si92": [8.05, 5.64, 5.31], "Si108": [1.34, 0.22, 7.79], "N110": [5.07, 8.85, 7.04]}}, {"charge": "−1", "unpaired_electrons": 0, "lowest_of_the_charges_tried_at_fermi_levels": "above 1.40 eV", "formation_energy_in_hse06_ev": 6.02, "formation_energy_in_r2scan_ev": 5.31, "correction_included_in_hse06_ev": 0.23, "bonds_of_the_added_N": "Si at 1.70, Si at 1.79, Si at 1.86 Å", "unpaired_electrons_tried_in_either_method": [0], "starts": {"HSE06": 1, "r²SCAN": 9}, "largest_force_ev_per_angstrom": 0.04, "relaxed_positions_of_atoms_that_moved_over_0.15_angstrom": {"N1": [7.2, 7.81, 7.78], "N3": [9.05, 5.46, 3.86], "O46": [9.44, 8.35, 5.64], "O50": [2.34, 10.23, 7.26], "O61": [6.98, 6.94, 5.26], "Si75": [6.61, 8.24, 6.31], "Si87": [3.98, 10.19, 6.94], "Si92": [8.04, 5.66, 5.31], "Si97": [5.88, 8.42, 8.54], "N110": [5.0, 8.84, 7.04]}}]}